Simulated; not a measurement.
{"formula": "Ra2NpPuO6", "space_group": "Fm-3m", "property": "effective masses", "method": {"name": "r²SCAN without spin–orbit coupling or phonons, as the bare bands' conductivity masses, averaged over each edge's carriers at 300 K", "program": "The DFT code and BoltzTraP2 26.3.1"}, "notes": ["The distance to the next band is the least at one k-point, among the states within 0.1 eV of the edge.", "The masses are averaged over magnetic domains.", "The moments are held in their order, which a real crystal may have lost at 300 K. Another order, even of nearly the same energy, can halve or double a heavy mass.", "In reality an actinide's 5f bands are much changed by spin–orbit coupling and by correlation, which are left out, so the figures for any edge that is made of them are only a rough guide.", "The remaining notes are on the crystal's structure and ground state.", "Nearly all the compounds of Ra from which the hull is built are copies of like elements' compounds, so a missing competing phase is likelier than usual.", "A partly filled 5f shell has several states in r²SCAN, and a calculation can end in one that is up to 0.1 eV per atom above the lowest, with another gap and another ranking of the magnetic orders.", "The ground state's moments on neptunium and plutonium are the spins alone, without the orbital moments that spin–orbit coupling brings. The real moments on neptunium and plutonium, and their order, may be quite different, or they may vanish.", "r²SCAN puts the filled 5f levels of neptunium and plutonium too high and the empty ones too low, so the real gap may be much wider than r²SCAN's, as it was by 1.5 to 2 eV in our tests of three dioxides.", "With spin–orbit coupling a gap in r²SCAN is usually too narrow, so it needn't be nearer the real one than the gap without.", "r²SCAN can choose the wrong magnetic order, or give one to a crystal that really has none."], "caution": "Some of these results are doubtful; see the notes after them.", "values": {"electron_mass_mₑ": 7.0, "electron_density_of_states_mass_mₑ": 6.0, "effective_density_of_conduction_states_at_300_K_per_cm3": 3.7e+20, "distance_to_the_next_conduction_band_of_its_spin_eV": 0.38, "hole_mass_mₑ": 14, "hole_density_of_states_mass_mₑ": 9.0, "effective_density_of_valence_states_at_300_K_per_cm3": 6.7e+20, "distance_to_the_next_valence_band_of_its_spin_eV": 0.02}, "structure": {"cell": {"a": 8.907}, "sites": [["Ra", "8c", 0.25, 0.25, 0.25], ["Np", "4a", 0, 0, 0], ["Pu", "4b", 0.5, 0.5, 0.5], ["O", "24e", 0.2503, 0, 0]], "relaxed_in": "r²SCAN", "starting_structure": "a guess, made by putting other elements into another crystal's structure, with its cell estimated from like compounds, by learned potentials and a fit to DFT's volumes"}, "ground_state": {"method": "r²SCAN", "program": "dft", "energy_above_hull_meV_per_atom": 11, "magnetic_order": "antiferromagnetic", "kind_of_order_is_decided_in_this_method": false}, "notes_on_the_results": {"notes": ["The gap of these bands, 0.69 eV, is well under HSE06's, 2.75, so their edges may be other states than the real ones, or have other shapes.", "The magnetic cell is twice as large as the crystal's primitive cell. That folds the bands, so the next band can be the same one, brought from another wavevector.", "The remaining notes are on the crystal's structure and ground state.", "The magnetic order is undecided, since the lowest states are too close to rank with confidence.", "The gap depends on the order: in r²SCAN and on the same k-points, another state, with a net moment of 7.0 μB per formula unit, has a gap that is 0.16 eV narrower.", "In its magnetic order, a distortion strains the crystal by up to 0.3% and shifts atoms by up to 0.05 Å, which is averaged out in the structure that is given."], "on_the_method": {"known_error": "We have no test on magnets or on bands as narrow as its electrons' and holes', whose masses depend strongly on the functional, and whose real carriers often hop as small polarons."}}, "run_times": {"this_property": ["r²SCAN single point with band energies, 4 runs (20 atoms, 108 k-points, spin-polarised): from 60 s (bands at 34 k-points) to 6.3 min (bands at 320 k-points) on 16 vCPUs (Intel Xeon), summing to 15 min.", "BoltzTraP2, band interpolation and Boltzmann transport (20 atoms, 12 bands, 38 irreducible k-points): 7 s on 4 vCPUs (AMD EPYC).", "Together these used 4.1 vCPU-hours."]}}